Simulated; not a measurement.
{"formula": "Sr2Au3Zn6", "space_group": "P-62m", "property": "Bader charges", "method": {"name": "r²SCAN, with Bader's analysis of the density", "program": "our DFT code", "known_error": "In our tests on over 100 crystals, our DFT code's and VASP's mean charges of an element differed by 0.01 e in the median, and by about 0.3 e at most, in perchlorates, where our DFT code's match a calculation with all the electrons."}, "notes": ["Sites are numbered by element in the order of the structure's list, and are given only where an element's atoms differ by 0.05 e or more.", "A Bader charge is not an oxidation state: in a salt it's usually smaller, and in an alloy it also counts how the atoms share the space.", "Our own script averages the atoms' charges, and gives any maximum of the density on a bond between two like atoms of a non-metal or metalloid to those atoms.", "Electrons between the atoms, as in an electride, count as an atom's unless the density has a maximum there.", "The values leave out spin–orbit coupling."], "values": {"mean_charges_e": {"Sr": 1.43, "Au": -1.16, "Zn": 0.1}, "charges_of_unlike_sites_e": {"Zn1": 0.01, "Zn2": 0.2}, "mean_basin_volumes_Å3": {"Sr": 18.6, "Au": 28.4, "Zn": 17.3}}, "structure": {"cell": {"a": 7.851, "c": 4.236}, "sites": [["Sr", "2c", "1/3", "2/3", 0], ["Au", "3g", 0.3841, 0, 0.5], ["Zn", "3f", 0.1855, 0, 0], ["Zn", "3g", 0.7217, 0, 0.5]], "relaxed_in": "r²SCAN", "starting_structure": "a calculated one from the Alexandria database"}, "ground_state": {"method": "r²SCAN", "program": "our DFT code", "energy_above_hull_meV_per_atom": 51, "magnetic_order": "none"}, "run_times": {"this_property": ["Our DFT code, r²SCAN single point with Bader charges (11 atoms, 588 k-points): 51 s on 4 vCPUs (AMD EPYC)."]}}